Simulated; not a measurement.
{"formula": "KNb(PO4)2", "space_group": "C2/c", "property": "electric field gradients and quadrupole couplings", "method": {"name": "r²SCAN", "program": "dft", "known_error": "In our tests on 74 crystals, 83 quadrupole couplings of various elements lay typically 10% from the measured ones, and within 25% four times in five, though small ones can be far off."}, "notes": ["The gradients are for atoms at rest. Vzz is the tensor's principal value of largest size. A coupling is the size of eQVzz/h, for the isotope's tabulated quadrupole moment Q (Stone, IAEA, INDC(NDS)-0833, 2021). A site's number counts its element's sites in the structure's order.", "The remaining notes are on the crystal's structure and ground state.", "In a wide-gap oxide of Ti, V, Nb, Ta, Mo or W, the gap in r²SCAN is typically 0 to 15% below the measured edge of absorption, by our tests."], "caution": "The crystal's structure or ground state is in some doubt; see the notes after the results.", "structure": {"cell": {"a": 8.884, "b": 9.235, "c": 9.027, "beta": 112.51}, "sites": [["K", "4e", 0, 0.2411, 0.25], ["Nb", "4e", 0, 0.656, 0.25], ["P", "8f", 0.2397, 0.4341, 0.1294], ["O", "8f", 0.1032, 0.355, 0.9873], ["O", "8f", 0.1483, 0.4957, 0.7292], ["O", "8f", 0.1602, 0.1929, 0.7617], ["O", "8f", 0.165, 0.0375, 0.4227]], "relaxed_in": "r²SCAN", "starting_structure": "a calculated one from the Materials Cloud three-dimensional crystals database, as copied in the data set Massive Atomic Diversity"}, "values": {"sites": {"K": {"Vzz_1e21_V_per_m2": 3.15, "asymmetry": 0.75, "isotope": "39K", "quadrupole_coupling_size_MHz": 4.6, "highest_NQR_line_MHz": 2.51}, "Nb": {"Vzz_1e21_V_per_m2": 4.27, "asymmetry": 0.63, "Vzz_axis": "at 64° to its shortest bond (to O)", "isotope": "93Nb", "quadrupole_coupling_size_MHz": 33.1, "highest_NQR_line_MHz": 5.33}, "P": {"Vzz_1e21_V_per_m2": -5.42, "asymmetry": 0.11}, "O1": {"Vzz_1e21_V_per_m2": 9.24, "asymmetry": 0.32, "isotope": "17O", "quadrupole_coupling_size_MHz": 5.72, "highest_NQR_line_MHz": 1.68}, "O2": {"Vzz_1e21_V_per_m2": 9.41, "asymmetry": 0.14, "isotope": "17O", "quadrupole_coupling_size_MHz": 5.83, "highest_NQR_line_MHz": 1.74}, "O3": {"Vzz_1e21_V_per_m2": 9.08, "asymmetry": 0.22, "isotope": "17O", "quadrupole_coupling_size_MHz": 5.62, "highest_NQR_line_MHz": 1.67}, "O4": {"Vzz_1e21_V_per_m2": 6.98, "asymmetry": 0.06, "isotope": "17O", "quadrupole_coupling_size_MHz": 4.32, "highest_NQR_line_MHz": 1.3}}}, "ground_state": {"method": "r²SCAN", "program": "dft", "energy_above_hull_meV_per_atom": 41, "magnetic_order": "none"}, "notes_on_the_results": {"notes": ["By Löwdin's projections, Nb's d orbitals hold 2.90 electrons, and dxy + dx²−y² − (dxz + dyz)/2 − dz² is +0.05, with z along the axis of Vzz. These counts move charge from anions to cations, so they compare only between sites with like neighbours, and to about 0.03 electron. A positive imbalance makes Vzz more positive, but uneven p orbitals, which aren't counted, often outweigh it.", "The remaining notes are on the crystal's structure and ground state.", "The crystal lies 41 meV per atom above another structure of this formula, one from OQMD in space group C2/m.", "Another structure of this formula, a measured one (COD 1530297) in space group P2_1/c, lies 33 meV per atom below the crystal."]}, "run_times": {"this_property": ["r²SCAN single point with electric field gradients (24 atoms, 128 k-points): 11 s on 16 vCPUs (AMD EPYC).", "r²SCAN single point (24 atoms, 128 k-points): 17 s on 16 vCPUs (AMD EPYC).", "Together these used 7.5 vCPU-minutes."]}}